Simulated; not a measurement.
{"formula": "Au2BiP2", "space_group": "Cmcm", "property": "Mössbauer parameters", "of": {"nucleus": "197Au"}, "method": {"name": "r²SCAN", "program": "dft", "known_error": "Those of linear gold(I) were 11 to 38% too small, and those of square-planar gold(III) up to 1.9 mm/s off, most of all where the measured one is near zero."}, "notes": ["Spin–orbit coupling is left out, which can move the gradients at and beside Au and Bi. In our tests it moved some heavy elements' by next to nothing, and Bi's in Bi₂Se₃ by over half.", "The line was fitted to shifts from −1.47 to +2.45 mm/s, so one outside that range may be further off."], "values": {"sites": {"Au1": {"isomer_shift_mm_per_s": null, "quadrupole_splitting_mm_per_s": -4.28, "Vzz_1e21_V_per_m2": -40.3, "asymmetry": 0.04, "Vzz_axis": "towards a neighbouring P"}, "Au2": {"isomer_shift_mm_per_s": null, "quadrupole_splitting_mm_per_s": -4.68, "Vzz_1e21_V_per_m2": -43.9, "asymmetry": 0.18, "Vzz_axis": "along c (towards a neighbouring P)"}}}, "structure": {"cell": {"a": 3.277, "b": 11.455, "c": 11.265}, "sites": [["Au", "4a", 0, 0, 0], ["Au", "4c", 0, 0.2281, 0.25], ["Bi", "4c", 0, 0.4813, 0.25], ["P", "8f", 0, 0.202, 0.0437]], "relaxed_in": "r²SCAN", "starting_structure": "a guess, made by putting other elements into another crystal's structure, and relaxing or resizing it with learned potentials"}, "ground_state": {"method": "r²SCAN", "program": "dft", "energy_above_hull_meV_per_atom": 0, "magnetic_order": "none"}, "notes_on_the_results": {"notes": ["The parameters are for atoms at rest. Velocities are for the γ ray of 77.3 keV. The splitting has the sign of eQVzz, for the ground level's tabulated quadrupole moment Q of +547 mb (Stone, IAEA, INDC(NDS)-0833, 2021). A site's number counts its element's sites in the structure's order.", "At Au1 the isomer shift comes out as +3.07 mm/s.", "At Au2 the isomer shift comes out as +3.50 mm/s.", "By Löwdin's projections in the DFT code, Au1's d orbitals hold 9.60 electrons, and dxy + dx²−y² − (dxz + dyz)/2 − dz² is +0.19, with z along the axis of Vzz; Au2's d orbitals hold 9.59 electrons, and dxy + dx²−y² − (dxz + dyz)/2 − dz² is +0.21, with z along the axis of Vzz. These counts move charge from anions to cations, so they compare only between sites with like neighbours, and to about 0.03 electron. A positive imbalance makes Vzz more positive, but uneven p orbitals, which aren't counted, often outweigh it.", "The isomer shift is against a source in Pt, from the density at the nucleus by a straight line that is fitted to the measured shifts of 12 sites. It misses those by nearly a fifth of their range, so the shift isn't given as a value."]}, "run_times": {"this_property": ["r²SCAN single point with electric field gradients (10 atoms, 1,944 k-points): 2.0 min on 4 vCPUs (Intel Xeon).", "r²SCAN single point with electric field gradients on a coarser k-mesh as a check (10 atoms, 882 k-points): 82 s on 4 vCPUs (Intel Xeon).", "r²SCAN single point (10 atoms, 450 k-points): 37 s on 4 vCPUs (AMD EPYC).", "Together these used 16 vCPU-minutes."]}}